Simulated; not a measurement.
{"step": "Co(tmeda)(C2H4)* → Co(tmeda)* + C2H4*", "abbreviations": {"tmeda": "tetramethylethylenediamine, C6H16N2"}, "face": "Co(0001)", "about": "Part of a network of reactions for the thermal atomic layer deposition of Co on itself. The slab was cut from the crystal at rev-vdW-DF2's lattice (a = 2.478, c = 4.003 Å), and is 6.0 Å thick, with its lowest 50% of atoms held. It's a magnet in rev-vdW-DF2, with up to 1.7 μB on an atom, and the learned potentials that proposed its structures take no spin. In rev-vdW-DF2's tests of this slab with Cl, CO and an adatom, a finer k-mesh than the energies' moved an energy of adsorption by up to 0.02 eV (1.2%), a wider cell (where the site was the same) by 0.01 eV (0.7%), and more held layers by 0.02 eV (0.9%), where the percentages are of those energies' mean size. r²SCAN+rVV10 makes the clean slab a stronger magnet than rev-vdW-DF2 does (1.80 μB an atom against 1.67), and can stand apart on it: counted from CH₄ and H₂, it puts a C atom 0.67 eV higher, against at most 0.13 on the pure metals without spin.", "method": "Plane-wave PAW DFT in our DFT code. rev-vdW-DF2 made the structures and vibrations, from starts that learned potentials proposed, and r²SCAN+rVV10, optB88-vdW and RPBE are single points on those structures. optB88-vdW is close kin to rev-vdW-DF2, so their agreement shows little, and RPBE has no dispersion, so it binds large fragments too weakly. A star marks what is adsorbed. Each fragment is alone in its cell on a clean face, where a film that grows is crowded and rough. Energies are electronic, with no zero-point energy unless they say so. The slab is Co100, with its lowest 50 atoms held, in a cell of 1.33 nm² by 25 Å, with a dipole correction. Its k-mesh is 2×2 shifted for structures and 2×2 shifted for energies, which are extrapolated from a Gaussian smearing of 0.2 eV. Each energy had a search for lower electronic states. rev-vdW-DF2's also tested for a magnet, and the other methods have spin only where it found one. Wavenumbers are with the slab held still, so by the reduced mass the stretch of a bond to one of its atoms is too low, by up to about half where that atom is much the lighter. Reactants and products are each at their lowest found, and apart, from runs that aren't among those timed here. Atoms count as bonded within 1.22 times the sum of their covalent radii plus 0.1 Å, and hollows of different stacking aren't told apart.", "search": "The learned potential PET-MAD began 32 scans, and refined the lowest, which it also tried at 24 other places. Another learned potential climbed from 32 copies of the lowest tops. DFT tried 2 of the lowest paths, and a lower one may exist. Moves between sites and conformers are taken to be faster than the step. One calculator jumped between all these structures, which is the likely cause of any warning on its trajectory's energy.", "known_errors": ["Against 15 barriers of small molecules on Ru, Rh, Ir and NiAl, derived from measurements (three are those of functionals that match molecular beams, one of them RPBE), the mean absolute error was 0.41 eV (46% of the mean size) in rev-vdW-DF2, 0.50 (55%) in r²SCAN+rVV10, 0.35 (39%) in optB88-vdW and 0.16 (18%) in RPBE. On average rev-vdW-DF2 put the 7 from the gas 0.56 eV (77%) too low, the 5 splittings on the surface 0.29 eV (31%) too low and the 3 recombinations 0.28 eV (22%) too high. In rev-vdW-DF2, 29 differences between them of over 0.2 eV (0.87 on average) were 58% off, and 86% had the right sign. So rev-vdW-DF2 missed our pass mark (0.2 eV and 25%, with differences under 50% off and 85% right in sign). RPBE met it. Trends between faces are barely tested. No measured case had a halogen, a precursor or a large ligand, or was on Mo or a silicide.", "In all 26 whole reactions that were checked against tabulated enthalpies (of metal halides, carbonyls and RuO₄), all four methods put the way from the gaseous precursor to the film too far uphill, by a mean 1.6 to 1.9 eV a molecule (47% to 57% of the mean size). Their spread doesn't show this error, and how it's shared among the steps is unknown.", "A random 162 steps were searched again on PET-MAD alone, about three times as hard and from another seed. In rev-vdW-DF2 its top was over 0.1 eV lower (about 14% of a typical barrier) in 24, and that much higher in 11. Only 10 of the lower ones were converged saddles that lead to the products, and those were at most 0.5 eV lower.", "As a test of the program alone, VASP made r²SCAN+rVV10 single points on the same structures for 1099 steps of smaller fragments without spin. Its barriers differed from our DFT code's by a mean 0.004 eV (0.6% of their mean size), and by at most 0.03."], "outcome": "The top is a saddle that was converged on DFT's forces, with a negative curvature along its mode. DFT relaxations from its two sides gave the structures before and after it. Those could stop at 0.05 eV/Å, so either may be a shelf and no true minimum.", "top_above_the_reactants_eV": {"rev-vdW-DF2": 0.05, "r²SCAN+rVV10": -0.07, "optB88-vdW": 0.03, "RPBE": 0.05, "range": "0.12 eV, of values near zero (0.12 eV without RPBE)"}, "reaction_energy_eV": {"rev-vdW-DF2": -0.52, "r²SCAN+rVV10": -0.63, "optB88-vdW": -0.54, "RPBE": -0.72, "range": "0.20 eV, 33% of their mean size (0.11 eV without RPBE)", "signs": "agree"}, "rates": {"about": "By transition-state theory, at kT/h over the highest in free energy of the top and the two sides, with no tunnelling, diffusion or count of equivalent paths. Where two fragments meet, a constant is per site, and is to be multiplied by both coverages. The adsorbate's atoms vibrate harmonically on a rigid slab, with imaginary modes and those under 50 cm⁻¹ raised to that, which understates the entropy of what is loosely bound.", "°C": [200, 300, 400], "forward": {"rev-vdW-DF2_zero_point_change_to_the_top_eV": -0.01, "rev-vdW-DF2_prefactor_over_the_top_at_300_°C_per_s": "2.9e+12", "log10_rate_constant_per_s": {"rev-vdW-DF2": [12.0, 12.1, 12.2], "r²SCAN+rVV10": [13.0, 13.1, 13.0], "optB88-vdW": [12.2, 12.3, 12.3], "RPBE": [12.0, 12.1, 12.2], "range": [1.0, 1.0, 0.8], "range_without_RPBE": [1.0, 1.0, 0.8]}}, "backward": {"rev-vdW-DF2_zero_point_change_to_the_top_eV": 0.0, "rev-vdW-DF2_prefactor_over_the_top_at_300_°C_per_s": "7.3e+11", "log10_rate_constant_per_s": {"rev-vdW-DF2": [5.8, 6.9, 7.6], "r²SCAN+rVV10": [5.7, 6.9, 7.6], "optB88-vdW": [5.8, 6.9, 7.6], "RPBE": [3.7, 5.1, 6.1], "range": [2.1, 1.8, 1.5], "range_without_RPBE": [0.1, 0.0, 0.0]}}}, "in_rev-vdW-DF2": {"apart": {"Co(tmeda)(C2H4)*": "Co to 3 Co; C to 3 Co; C to 1 Co", "Co(tmeda)*": "Co to 3 Co", "C2H4*": "C to 1 Co; C to 3 Co"}, "along_the_path": {"before": {"eV_against_the_top_on_the_structures_mesh": -0.01, "parting_Co1–C2_Å": 2.25, "bonded": "Co to 3 Co; C to 1 Co; C to 3 Co"}, "top": {"eV_against_the_top_on_the_structures_mesh": 0.0, "parting_Co1–C2_Å": 2.49, "bonded": "Co to 4 Co; C to 1 Co; C to 3 Co"}, "after": {"eV_against_the_top_on_the_structures_mesh": -0.23, "parting_Co1–C2_Å": 3.31, "bonded": "Co to 3 Co; C to 1 Co; C to 3 Co"}}, "at_the_top": {"bonds_to_the_slab_Å": {"Co1–Co(s)": [2.25, 2.27, 2.62, 2.71], "C2–Co(s)": [2.01], "C5–Co(s)": [2.1, 2.12, 2.15]}, "own_bonds_Å": {"C2–C5": 1.47, "Co1–N12": 2.31, "C8–N12": 1.48, "N12–C13": 1.48, "N12–C17": 1.48, "C17–C20": 1.51, "Co1–N23": 2.28, "C20–N23": 1.48, "N23–C24": 1.48, "N23–C28": 1.48}, "bader_charge_e": 0.01, "bader_charges_e": {"Co1": 0.43, "C2": -0.2, "C5": -0.33, "C8": 0.29, "N12": -0.95, "C13": 0.29, "C17": 0.31, "C20": 0.32, "N23": -0.95, "C24": 0.3, "C28": 0.28}, "work_function_eV": {"clean": 5.22, "with_it": 3.29}, "d_band_centre_of_the_bonded_atoms_when_clean_eV": -1.39, "moment_of_the_cell_μB": {"clean": 165.6, "with_it": 165.87}, "largest_move_of_a_slab_atom_Å": 0.32, "wavenumbers_cm-1": "53i 48 64 70 76 102 108 121 150 172 185 196 209 237 243 256 264 307 316 324 336 352 395 409 434 441 449 472 580 634 722 763 783 854 919 935 943 987 996 1004 1026 1051 1053 1075 1079 1093 1104 1136 1160 1175 1191 1218 1224 1259 1261 1273 1335 1365 1380 1382 1389 1406 1411 1415 1419 1423 1429 1434 1440 1450 1453 1455 1458 2517 2639 2861 2862 2865 2881 2885 2898 2930 2950 2961 2962 2977 3001 3004 3008 3016 3030 3031 3089", "structure_Å": "Co1 0.00 0.00 1.83; C2 -2.20 1.07 2.29; H3 -2.53 0.13 2.74; H4 -1.54 1.67 2.92; C5 -3.29 1.82 1.65; H6 -4.31 1.37 1.86; H7 -3.32 2.92 1.94; C8 -1.37 -1.85 3.91; H9 -1.83 -0.95 4.34; H10 -1.95 -2.16 3.03; H11 -1.41 -2.65 4.67; N12 0.02 -1.58 3.51; C13 0.64 -2.87 3.14; H14 0.04 -3.35 2.36; H15 0.67 -3.55 4.02; H16 1.66 -2.71 2.76; C17 0.77 -1.00 4.64; H18 0.44 -1.45 5.60; H19 1.83 -1.27 4.52; C20 0.63 0.51 4.70; H21 -0.43 0.79 4.84; H22 1.19 0.90 5.58; N23 1.11 1.14 3.46; C24 0.88 2.59 3.52; H25 1.47 3.04 4.35; H26 -0.19 2.81 3.70; H27 1.17 3.06 2.57; C28 2.57 0.93 3.30; H29 3.11 1.25 4.22; H30 2.93 1.54 2.46; H31 2.81 -0.11 3.06; Co(s) -0.72 -1.13 0.00; Co(s) -1.87 1.04 0.31; Co(s) 1.77 -1.05 0.06; Co(s) 0.59 1.14 -0.02; Co(s) -3.15 3.24 0.04; Co(s) -4.41 1.07 0.03"}}, "notes": ["Whatever has over nine atoms other than H is in a wider cell than the rest. Each energy is taken against its own cell's clean slab.", "In r²SCAN+rVV10 the top lies below the reactants or the products, so the barrier is only the rise to the higher of those."], "doubts": ["Some of these results are doubtful; see the notes after them."], "notes_on_the_results": {"doubts": ["Co(tmeda)(C2H4)* changes the cell's moment by +0.6 μB in rev-vdW-DF2, but by +2.7 in r²SCAN+rVV10, so their magnetic states may differ.", "The top changes the cell's moment by +0.3 μB in rev-vdW-DF2, but by +2.9 in r²SCAN+rVV10, so their magnetic states may differ."]}, "run_times": ["a search for a fragment's poses with the learned potential PET-MAD (131 atoms): 1,449 s on 16 vCPUs (AMD EPYC).", "a search for a step's saddles with the learned potential PET-MAD (131 atoms): 2,384 s on 16 vCPUs (AMD EPYC).", "rev-vdW-DF2 search for a saddle and its ends in our DFT code, with the learned potential PET-MAD choosing the steps, 2 runs (131 atoms): 2,281 to 6,553 s each on 16 vCPUs (Intel Xeon).", "rev-vdW-DF2 relaxation of a slab in our DFT code (100 atoms): 225 s on 16 vCPUs (AMD EPYC).", "rev-vdW-DF2 single point on a slab in our DFT code, with a search for lower electronic states, 3 runs (100 to 131 atoms): 350 to 685 s each on 16 vCPUs (Intel Xeon).", "r²SCAN+rVV10 single point on a slab in our DFT code, with a search for lower electronic states, 2 runs (100 to 131 atoms): 836 to 1,396 s each on 16 vCPUs (Intel Xeon).", "optB88-vdW single point on a slab in our DFT code, with a search for lower electronic states, 2 runs (100 to 131 atoms): 289 to 634 s each on 16 vCPUs (AMD EPYC, Intel Xeon).", "RPBE single point on a slab in our DFT code, with a search for lower electronic states, 2 runs (100 to 131 atoms): 297 to 569 s each on 16 vCPUs (AMD EPYC, Intel Xeon).", "searches for saddles and their ends with a learned potential, and not DFT (131 atoms): 27 s on one shared H100.", "rev-vdW-DF2 force constants of an adsorbate by finite differences in our DFT code, 6 runs (131 atoms): 1,793 to 5,303 s each on 16 vCPUs (AMD EPYC, Intel Xeon)."]}